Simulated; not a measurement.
{"formula": "BaIn2P2", "space_group": "P2_1/m", "property": "phonon spectrum", "method": {"name": "harmonic phonons by finite displacements in r²SCAN+rVV10", "program": "The DFT code for the forces and phonopy 4.13 for the interpolation, with our own scripts for the force constants and sums", "known_error": "In our tests of r²SCAN on insulators without moments, the highest optical frequency at Γ, without any longitudinal shift, was typically 1.3% from the measured one (91 crystals) and the entropy at 298 K 1.2% (62), with nine in ten within about 6 and 4%, but one soft polar mode was 30% too low."}, "notes": ["The force constants are from frozen waves at 8 distinct wavevectors, on a superlattice that is at least 8 Å across.", "The LO–TO splitting is from Born charges and ε∞ found by perturbation theory with r²SCAN.", "The optical frequencies at Γ are without the shift of the longitudinal modes.", "On a superlattice under 10 Å across the displacements may be off by 5% or more, since it has few of the long waves on which they rest.", "The sums over the modes are given whether or not the crystal survives to each temperature, and leave out anharmonicity and thermal expansion.", "An instability between the calculated wavevectors could be missed, as could a weak one to a uniform strain.", "The Debye temperature is that of a Debye spectrum with the same mean frequency, and can lie far from the usual one, which rests on the sound waves.", "The dispersion's lines are in the reciprocal axes of the conventional cell, and run from Γ up to the wave that doubles the primitive cell. A point with * is interpolated, which is least sure for the lowest branches, and can make a real mode imaginary. At ζ = 0 the longitudinal modes have their shift for that direction. On a superlattice under 10 Å across, a low mode with * can be off by half or more, as one was in our test of HfVGe.", "Wavevectors q are in the reciprocal axes of the conventional cell."], "caution": "The crystal's structure or ground state is in some doubt; see the notes after the results.", "values": {"has_imaginary_modes": false, "highest_frequency_cm-1": 307, "optical_frequencies_at_gamma_cm-1": [31, 43, 46, 48, 52, 57, 61, 63, 65, 68, 71, 77, 77, 79, 79, 82, 85, 86, 86, 87, 90, 93, 93, 99, 100, 110, 110, 114, 129, 153, 165, 168, 174, 218, 232, 234, 238, 242, 248, 248, 249, 252, 254, 254, 255, 258, 261, 262, 269, 270, 271, 277, 278, 285, 285, 290, 291], "highest_longitudinal_frequency_at_gamma_cm-1": 307, "frequencies_at_zone_boundary_cm-1": {"q = (0, 0, 1/2)": [20, 22, 28, 29, 46, 46, 51, 56, 57, 58, 59, 65, 70, 70, 71, 76, 77, 79, 80, 82, 84, 85, 86, 89, 93, 97, 98, 107, 110, 113, 119, 124, 156, 164, 169, 174, 227, 231, 241, 242, 245, 246, 249, 251, 252, 253, 255, 255, 260, 261, 269, 270, 270, 271, 280, 282, 285, 290, 292, 296], "q = (1/2, 0, 0)": [30, 35, 43, 47, 51, 52, 56, 59, 61, 62, 62, 64, 66, 71, 74, 75, 76, 76, 77, 81, 82, 82, 84, 87, 92, 93, 98, 104, 104, 109, 112, 127, 157, 166, 170, 173, 223, 228, 239, 248, 248, 249, 250, 251, 254, 254, 254, 256, 262, 262, 269, 270, 271, 271, 277, 282, 286, 289, 292, 294], "q = (1/2, 0, 1/2)": [37, 43, 45, 46, 48, 53, 55, 55, 58, 62, 63, 66, 69, 72, 74, 75, 76, 78, 82, 82, 84, 84, 84, 87, 89, 89, 93, 98, 104, 109, 112, 128, 159, 166, 172, 172, 225, 228, 239, 240, 249, 250, 252, 252, 254, 254, 254, 256, 256, 262, 269, 270, 271, 273, 281, 283, 284, 288, 291, 299], "q = (0, 1/2, 0)": [51, 51, 56, 56, 59, 59, 69, 69, 72, 72, 77, 77, 80, 80, 82, 82, 86, 86, 89, 89, 91, 91, 95, 95, 118, 118, 120, 120, 122, 122, 126, 126, 164, 164, 176, 176, 225, 225, 230, 230, 238, 238, 246, 246, 250, 250, 255, 255, 259, 259, 269, 269, 281, 281, 287, 287, 302, 302, 304, 304], "q = (1/2, 1/2, 0)": [54, 54, 57, 57, 68, 68, 68, 68, 73, 73, 75, 75, 78, 78, 85, 85, 87, 87, 91, 91, 93, 93, 96, 96, 105, 105, 107, 107, 129, 129, 132, 132, 164, 164, 175, 175, 225, 225, 231, 231, 241, 241, 247, 247, 248, 248, 255, 255, 259, 259, 267, 267, 285, 285, 291, 291, 301, 301, 303, 303], "q = (0, 1/2, 1/2)": [55, 55, 59, 59, 62, 62, 66, 66, 72, 72, 73, 73, 80, 80, 83, 83, 86, 86, 89, 89, 90, 90, 97, 97, 117, 117, 119, 119, 122, 122, 127, 127, 164, 164, 176, 176, 227, 227, 230, 230, 239, 239, 246, 246, 249, 249, 256, 256, 259, 259, 268, 268, 281, 281, 287, 287, 302, 302, 304, 304], "q = (1/2, 1/2, 1/2)": [56, 56, 60, 60, 66, 66, 68, 68, 72, 72, 76, 76, 79, 79, 84, 84, 87, 87, 90, 90, 95, 95, 96, 96, 103, 103, 107, 107, 127, 127, 134, 134, 164, 164, 175, 175, 225, 225, 231, 231, 240, 240, 247, 247, 250, 250, 256, 256, 258, 258, 267, 267, 285, 285, 291, 291, 300, 300, 303, 303]}, "dispersion_cm-1": {"(ζ, 0, 0)": {"ζ = 0": [0, 0, 0, 31, 43, 46, 48, 52, 57, 61, 63, 65, 68, 71, 77, 77, 79, 79, 82, 85, 86, 86, 87, 90, 93, 94, 99, 104, 110, 112, 115, 129, 154, 165, 168, 174, 219, 232, 238, 242, 248, 248, 249, 252, 252, 254, 255, 258, 261, 262, 269, 270, 271, 277, 278, 282, 285, 285, 290, 294], "ζ = 1/4*": [17, 25, 31, 40, 48, 48, 50, 54, 59, 60, 63, 65, 70, 71, 72, 74, 78, 80, 82, 83, 84, 85, 87, 91, 93, 94, 97, 101, 105, 111, 116, 127, 156, 166, 169, 173, 221, 230, 239, 245, 248, 249, 251, 251, 251, 254, 255, 258, 261, 262, 269, 270, 271, 273, 278, 282, 285, 287, 290, 294], "ζ = 1/2": [30, 35, 43, 47, 51, 52, 56, 59, 61, 62, 62, 64, 66, 71, 74, 75, 76, 76, 77, 81, 82, 82, 84, 87, 92, 93, 98, 104, 104, 109, 112, 127, 157, 166, 170, 173, 223, 228, 239, 248, 248, 249, 250, 251, 254, 254, 254, 256, 262, 262, 269, 270, 271, 271, 277, 282, 286, 289, 292, 294]}, "(0, ζ, 0)": {"ζ = 0": [0, 0, 0, 31, 43, 46, 48, 52, 57, 61, 63, 65, 68, 72, 77, 77, 79, 79, 82, 86, 86, 86, 87, 90, 93, 93, 99, 100, 110, 110, 114, 129, 153, 165, 168, 174, 218, 232, 234, 238, 242, 248, 248, 252, 253, 254, 255, 258, 259, 262, 269, 269, 271, 277, 278, 285, 285, 290, 291, 307], "ζ = 1/4*": [39, 51, 53, 55, 58, 62, 63, 66, 70, 70, 72, 73, 77, 78, 80, 80, 81, 84, 84, 87, 90, 93, 95, 98, 100, 104, 105, 107, 112, 112, 113, 120, 156, 165, 170, 174, 221, 230, 235, 239, 241, 243, 245, 249, 251, 253, 258, 261, 262, 263, 268, 272, 272, 274, 281, 283, 285, 295, 297, 307], "ζ = 1/2": [51, 51, 56, 56, 59, 59, 69, 69, 72, 72, 77, 77, 80, 80, 82, 82, 86, 86, 89, 89, 91, 91, 95, 95, 118, 118, 120, 120, 122, 122, 126, 126, 164, 164, 176, 176, 225, 225, 230, 230, 238, 238, 246, 246, 250, 250, 255, 255, 259, 259, 269, 269, 281, 281, 287, 287, 302, 302, 304, 304]}, "(0, 0, ζ)": {"ζ = 0": [0, 0, 0, 31, 43, 46, 48, 52, 57, 61, 63, 65, 68, 71, 77, 77, 79, 81, 82, 85, 86, 86, 87, 90, 93, 93, 99, 104, 110, 110, 116, 129, 154, 165, 168, 174, 226, 232, 238, 242, 245, 248, 248, 249, 252, 254, 255, 258, 261, 262, 269, 270, 271, 274, 277, 280, 285, 290, 291, 298], "ζ = 1/4*": [12, 13, 25, 33, 37, 47, 50, 53, 58, 60, 64, 65, 69, 71, 76, 77, 79, 79, 80, 82, 85, 85, 86, 88, 93, 96, 98, 106, 109, 112, 117, 127, 155, 165, 169, 174, 227, 232, 239, 242, 245, 247, 249, 250, 251, 253, 255, 258, 260, 261, 269, 270, 271, 272, 278, 281, 285, 290, 291, 297], "ζ = 1/2": [20, 22, 28, 29, 46, 46, 51, 56, 57, 58, 59, 65, 70, 70, 71, 76, 77, 79, 80, 82, 84, 85, 86, 89, 93, 97, 98, 107, 110, 113, 119, 124, 156, 164, 169, 174, 227, 231, 241, 242, 245, 246, 249, 251, 252, 253, 255, 255, 260, 261, 269, 270, 270, 271, 280, 282, 285, 290, 292, 296]}}, "density_of_states": {"bin_width_cm-1": 20, "percent_of_modes": [0, 1, 9, 16, 16, 9, 3, 1, 5, 0, 0, 6, 14, 9, 8, 2]}, "mean_frequency_cm-1": 159, "mean_frequency_by_element_cm-1": {"Ba": 81, "In": 115, "P": 243}, "debye_temperature_of_the_mean_frequency_K": 306, "widest_gap_cm-1": 42, "branch_groups": [{"branches": 32, "range_cm-1": [0, 134], "kinetic_energy_percent": {"In": 56, "Ba": 37}}, {"branches": 4, "range_cm-1": [153, 176], "kinetic_energy_percent": {"In": 85, "P": 13}}, {"branches": 24, "range_cm-1": [218, 307], "kinetic_energy_percent": {"P": 89, "In": 11}}], "zero_point_energy_meV_per_atom": 29.7, "vibrational_free_energy_meV_per_atom": {"50 K": 29, "100 K": 24, "200 K": 1, "298 K": -32, "600 K": -176, "1000 K": -427}, "vibrational_entropy_J_per_K_mol_atoms": {"50 K": 5.5, "100 K": 14.3, "200 K": 27.7, "298 K": 36.8, "600 K": 53.7, "1000 K": 66.3}, "isochoric_heat_capacity_J_per_K_mol_atoms": {"50 K": 9.2, "100 K": 16.3, "200 K": 21.9, "298 K": 23.4, "600 K": 24.6, "1000 K": 24.8}, "isochoric_specific_heat_at_298_K_J_per_g_K": 0.273, "mean_on_site_force_constant_N_per_m": {"Ba": 61, "In": 115, "P": 114}, "rms_displacement_along_one_axis_at_298_K_Å": {"Ba": 0.109, "In": 0.099, "P": 0.096}, "rms_displacement_along_one_axis_at_0_K_Å": {"Ba": 0.041, "In": 0.04, "P": 0.052}, "rms_displacement_by_axis_at_298_K_Å": {"Ba": {"a": 0.108, "b": 0.097, "c": 0.118}, "In": {"a": 0.1, "b": 0.098, "c": 0.099}, "P": {"a": 0.1, "b": 0.089, "c": 0.098}}}, "structure": {"cell": {"a": 10.015, "b": 4.187, "c": 13.033, "beta": 95.31}, "sites": [["Ba", "2e", 0.0525, 0.25, 0.344], ["Ba", "2e", 0.66, 0.25, 0.9106], ["In", "2e", 0.0525, 0.25, 0.9041], ["In", "2e", 0.2724, 0.25, 0.7828], ["In", "2e", 0.4541, 0.25, 0.3365], ["In", "2e", 0.6872, 0.25, 0.467], ["P", "2e", 0.1079, 0.25, 0.1053], ["P", "2e", 0.1755, 0.25, 0.5888], ["P", "2e", 0.5773, 0.25, 0.1629], ["P", "2e", 0.7036, 0.25, 0.6669]], "relaxed_in": "r²SCAN+rVV10", "starting_structure": "a measured one from the Crystallography Open Database"}, "ground_state": {"method": "r²SCAN+rVV10", "program": "dft", "energy_above_hull_meV_per_atom": 0, "magnetic_order": "none"}, "notes_on_the_results": {"notes": ["The zone's boundary is listed only where a wave doubles the cell. The softest mode there has 55% of its kinetic energy on In, 31% on Ba and 14% on P, and moves the atoms mostly along a.", "The remaining notes are on the crystal's structure and ground state.", "Learned potentials relaxed some other structures of this formula and put them higher, and DFT didn't calculate them, so one may still be lower.", "At its size, the gap in r²SCAN+rVV10 is typically 20 to 40% too narrow, by our tests, and can be under half the real one."]}, "run_times": {"this_property": ["r²SCAN+rVV10 single point, 161 runs: from 18 s (20 atoms, 96 k-points) to 2.0 min (40 atoms, 48 k-points) on 16 vCPUs (AMD EPYC), summing to 2.4 h.", "r²SCAN DFPT permittivity and Born charges with their ground state (20 atoms, 72 k-points, further k-points of its own for the field's response): 3.0 min on 16 vCPUs (AMD EPYC).", "phonopy, phonon spectrum and thermal properties from given force constants (20 atoms): 4 s on 4 vCPUs (AMD EPYC).", "phonopy, phonon density of states from given force constants (20 atoms): 2 s on 4 vCPUs (AMD EPYC).", "phonopy, phonon dispersion from given force constants (20 atoms): 2 s on 4 vCPUs (AMD EPYC).", "Together these used 39 vCPU-hours."]}}